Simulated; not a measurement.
{"property": "formation energy and charge levels of a defect in a 2D semiconductor or insulator", "host": "monolayer ZrNCl (β)", "formula": "ZrNCl", "defect": "Te on a site of Cl", "symbol": "Te_Cl", "series": ["Atoms on a site of Cl, in monolayer ZrNCl, with what is put in changing", "Monolayers with Te on the site of an anion, with the host changing"], "method": "Plane-wave PAW DFT in our DFT code, on a free-standing monolayer that repeats only in its plane, with no symmetry and no vibrations. r²SCAN+rVV10 made 66 rough relaxations in a cell of 72 sites at one k-point, from different sites, remade bonds, random moves and net spins, and from the lowest neutral shapes among 120 relaxations in a learned potential. The search had no starts from the learned potential PET-MAD. In 3,051 other cases its starts gave a neutral form over 0.1 eV (4% of a typical gap) below the other first starts' in 1.0%, and such a form of another defect in 2.4%. That test covered only neutral states. r²SCAN+rVV10 relaxed the lowest few at each charge in the main cell of 162 sites at Γ, and HSE06, which has no dispersion here, relaxed the lowest few of those, and each charge's shape at the next. r²SCAN+rVV10 also tried HSE06's lowest. rev-vdW-DF2 relaxed only r²SCAN+rVV10's lowest, or failing that HSE06's. Each of these three functionals has its own lattice, which is held. Forces were brought under 0.025 eV/Å. The charges from −2 to +2 were tried. The screened hybrid is a single point on HSE06's structure. It is r²SCAN with a share of exact exchange that follows the sheet's calculated screening, from 16% at short range to 100% at long range. Spin–orbit coupling is only in the values that name it, which are single points with any moment along the normal. Each listed charge's lowest state in the main cell was tested by our DFT code's search for lower electronic states. A charged cell is corrected to a lone defect by our own form of the dielectric-slab correction (after Komsa and others, Phys. Rev. X 4, 031044), with r²SCAN+rVV10's static polarisabilities and the far atoms' potentials.", "lab_check_and_known_error": "This kind missed its lab check for levels, sites and ionisation energies, and passed it for the type of doping. The levels were measured by tunnelling in Mo and W dichalcogenides on substrates, while these sheets are free, and are themselves uncertain by 0.1 to 0.35 eV. With spin–orbit shifts added, HSE06's one-electron levels missed 21 measured depths by 0.30 eV on average (14% of the gap, against a mark of 10%), mostly by being shallower, and ordered 87% of clearly different pairs rightly. Its charge transition levels missed 12 by 0.29 eV (15%), the screened hybrid's by 0.27 (14%), and both ordered only 55% rightly. HSE06 had the measured type of doping in 24 of 26 cases, and the site, shape or spin in 10 of 14, some of them measured on thicker crystals, and two hosts' ionisation energies missed by 3% on average. Before doubtful measurements were set aside those were 25 of 29, 10 of 15 and, for three hosts, 6%. No formation energy was checked against a measurement. In r²SCAN+rVV10, and mostly in Mo and W dichalcogenides, a cell about twice as large moved formation energies and levels by 0.02 eV on average (under 1% of the mean energy or gap), though a shallow carrier's can move by 0.2. In that functional VASP repeated 49 formation energies to 0.02 eV on average (0.7% of their mean size), and 99 levels to under 0.01 eV (0.3% of the gap). In 59 cases from across this kind, a search with three times the starts found an HSE06 state that was over 0.1 eV lower (4% of a typical gap) at 10 of 195 charges, by up to 0.85 eV, though at none in a Mo or W dichalcogenide.", "definitions": "A defect counts as named while its guests stay near their sites and no other atom leaves its own by most of a bond. Other defects of the same atoms, such as swaps, weren't searched in full. Charge transition levels are thermodynamic, between the lowest shapes and spins found at each charge, and include the weakly screened energy of charging a sheet in vacuum. Of the band gaps, only the screened hybrid's and G₀W₀'s have that energy too, so a level just beyond another method's edge (a negative depth) can be inside a free sheet's gap. The screened hybrid's depths can be a few tenths of an eV too large, as its gap is mostly wider than G₀W₀'s and lacks spin–orbit coupling. A substrate or a dielectric would narrow the gap, and make donors and acceptors shallower. A carrier spreads over the cell if its mean weight on the outer half of the atoms is over 60% of that on all. A charge that is only such a carrier isn't counted, and a method that doesn't hold a charge has no value for its levels. A defect that is positive at mid-gap acts as a donor, and one that is negative as an acceptor, while a neutral one may still be a deep trap. There two charges are given where a level lies within 0.1 eV, and a neutral defect's spread carrier counts as given up. The screening length is 2π times the in-plane polarisability. One-electron levels are Kohn–Sham eigenvalues above that method's valence band, aligned by the far atoms with no charge correction. They're among the ten bands on either side of the last filled one, less those that spread over the cell. Without spin or spin–orbit coupling each holds two electrons. HSE06's solid reservoirs have r²SCAN+rVV10's cells, which are scaled to its own minimum unless they hold layers, chains or molecules. In a limit that is rich in one of the host's elements, the monolayer sets the other's, and no further compound is considered. A method in which the monolayer is unstable against its elements has no such limits. Heights count from the bent sheet, and nearest atoms are in Å from the defect's middle, with z along the normal. Moments are Hirshfeld's. A small v is a vacancy.", "notes": ["At the charge -2, r²SCAN+rVV10 didn't hold a further electron at the defect.", "In the screened hybrid the charge +2 isn't listed as stable, since it's the lowest only at Fermi levels where the perfect sheet itself traps carriers, or within 0.05 eV of those."], "host_values": {"lattice_constants_Å": {"HSE06": [3.604], "r²SCAN+rVV10": [3.604], "rev-vdW-DF2": [3.609]}, "bonds_in_HSE06_Å": {"Zr–N": [2.13, 2.15], "Zr–Cl": [2.75]}, "band_gap_eV": {"HSE06": 2.89, "screened hybrid": 3.88, "r²SCAN+rVV10": 2.19, "rev-vdW-DF2": 1.91, "r²SCAN+rVV10 with spin–orbit coupling": 2.19, "G₀W₀ from r²SCAN, on HSE06's structure": 3.54}, "valence_band_from_the_vacuum_eV": {"HSE06": -7.43, "screened hybrid": -7.97, "r²SCAN+rVV10": -6.95, "rev-vdW-DF2": -6.88, "r²SCAN+rVV10 with spin–orbit coupling": -6.95}, "static_screening_length_in_r²SCAN+rVV10_Å": 63.2, "carriers_trapped_by_the_perfect_sheet": {"about": "In the same cells and methods, the sheet with no defect was searched for a pair of holes or of electrons that traps itself, from joined atoms and broken bonds, and in HSE06 for a single carrier, from a few distortions. A positive depth means that they are lower trapped than in the band, and a negative one that the state is metastable. No barrier to trapping was calculated, and none of this was checked against a measurement.", "states": [{"carriers": "two holes", "structure_in_HSE06": "Of the host's atoms, these have drawn together: N–N from 2.69 to 1.55 Å.", "transition": "(+2/0)", "above_the_valence_band_eV": {"HSE06": -0.13, "screened hybrid": 0.3, "r²SCAN+rVV10": -0.67}}]}, "formation_energy_eV_per_formula_unit": {"HSE06": -5.98, "r²SCAN+rVV10": -6.49, "rev-vdW-DF2": -5.94}}, "formation_energy_when_neutral_eV": {"from solid Te (P3_121) and Cl₂ gas": {"HSE06": 3.17, "r²SCAN+rVV10": 3.46, "rev-vdW-DF2": 3.34}}, "charge_with_the_Fermi_level_at_mid_gap": {"HSE06": "0", "screened hybrid": "0", "r²SCAN+rVV10": "0", "rev-vdW-DF2": "0"}, "charges_stable_within_the_gap": {"HSE06": [1, 0, -1], "screened hybrid": [1, 0, -1]}, "charge_transition_levels": [{"transition": "(+2/+1)", "from_the_vacuum_eV": {"HSE06": -7.69, "screened hybrid": -7.73, "r²SCAN+rVV10": -7.62, "rev-vdW-DF2": -7.63, "r²SCAN+rVV10 with spin–orbit coupling": -7.61}, "above_the_valence_band_eV": {"HSE06": -0.26, "screened hybrid": 0.24, "r²SCAN+rVV10": -0.68, "rev-vdW-DF2": -0.75, "r²SCAN+rVV10 with spin–orbit coupling": -0.66}, "below_the_conduction_band_eV": {"HSE06": 3.15, "screened hybrid": 3.64, "r²SCAN+rVV10": 2.87, "rev-vdW-DF2": 2.66, "r²SCAN+rVV10 with spin–orbit coupling": 2.85}, "notes_on_the_results": {"caution": ["In HSE06 and the screened hybrid the perfect sheet's own level for trapped holes is deeper than this one or within 0.2 eV of it, so in this step the defect holds them little better, if at all."]}}, {"transition": "(+1/0)", "from_the_vacuum_eV": {"HSE06": -6.63, "screened hybrid": -6.8, "r²SCAN+rVV10": -6.74, "rev-vdW-DF2": -6.68, "r²SCAN+rVV10 with spin–orbit coupling": -6.78}, "above_the_valence_band_eV": {"HSE06": 0.8, "screened hybrid": 1.17, "r²SCAN+rVV10": 0.21, "rev-vdW-DF2": 0.2, "r²SCAN+rVV10 with spin–orbit coupling": 0.17}, "below_the_conduction_band_eV": {"HSE06": 2.09, "screened hybrid": 2.71, "r²SCAN+rVV10": 1.98, "rev-vdW-DF2": 1.72, "r²SCAN+rVV10 with spin–orbit coupling": 2.02}}, {"transition": "(0/-1)", "from_the_vacuum_eV": {"HSE06": -5.65, "screened hybrid": -5.68, "r²SCAN+rVV10": -5.66, "rev-vdW-DF2": -5.78, "r²SCAN+rVV10 with spin–orbit coupling": -5.61}, "above_the_valence_band_eV": {"HSE06": 1.78, "screened hybrid": 2.29, "r²SCAN+rVV10": 1.28, "rev-vdW-DF2": 1.1, "r²SCAN+rVV10 with spin–orbit coupling": 1.34}, "below_the_conduction_band_eV": {"HSE06": 1.11, "screened hybrid": 1.59, "r²SCAN+rVV10": 0.91, "rev-vdW-DF2": 0.81, "r²SCAN+rVV10 with spin–orbit coupling": 0.86}}], "agreement_of_the_methods": "HSE06, r²SCAN+rVV10 and rev-vdW-DF2 agree on the sign of the formation energy from the elements, and span 0.29 eV, or 8% of the largest. HSE06, screened hybrid, r²SCAN+rVV10 and rev-vdW-DF2 agree on its charge at mid-gap. From the vacuum, the 4 functionals' (+2/+1) levels span 0.11 eV, or 4% of HSE06's gap. From the vacuum, the 4 functionals' (+1/0) levels span 0.17 eV, or 6% of HSE06's gap. From the vacuum, the 4 functionals' (0/-1) levels span 0.13 eV, or 4% of HSE06's gap.", "states": [{"charge": 2, "method": "HSE06", "net_spin_μB": 1, "structure": "One Te lies 0.37 Å outwards and 0.79 Å sideways from a site of Cl, with 1 N at 2.09 Å and 3 Zr at 2.95 (×2) and 3.70 Å. From it, that site's other neighbours are 2 N at 3.64 Å. Of the host's atoms, these have drawn apart: N–Zr from 2.15 to 3.20 Å.", "largest_moments_μB": ["Te 0.64", "N 0.09"], "Bader_charges_e": ["Te +0.47"], "one_electron_levels_in_the_gap_eV": {"HSE06": ["1.02: down, empty, 58% on Te, 22% on N, 12% on Zr, 8% on Cl"], "r²SCAN+rVV10 with spin–orbit coupling": ["0.30: empty"]}, "charge_correction_eV": 3.63, "nearest_atoms": ["Te 0.00 0.00 3.54", "N 0.82 -0.47 1.67", "Zr -2.55 1.47 1.29", "Zr -0.81 -1.82 1.37", "Zr 1.18 1.61 1.37", "N -0.68 2.46 0.95", "N -2.47 -0.64 0.94", "Cl 1.19 -2.96 3.24", "Cl 3.16 0.46 3.24", "Cl -2.48 3.48 3.12", "Cl -4.26 0.41 3.12", "Cl 1.16 3.59 3.14", "Cl -2.53 -2.80 3.14", "Zr 2.93 -1.69 1.48"]}, {"charge": 1, "method": "HSE06", "net_spin_μB": 0, "structure": "One Te lies 0.28 Å outwards and 0.64 Å sideways from a site of Cl, with 1 N at 2.21 Å and 3 Zr at 2.87 (×2) and 3.44 Å. From it, that site's other neighbours are 2 N at 3.57 Å. Of the host's atoms, these have drawn apart: N–Zr from 2.15 to 3.04 Å.", "Bader_charges_e": ["Te -0.02"], "one_electron_levels_in_the_gap_eV": {"HSE06": ["0.26: filled, 50% on Te, 28% on N, 13% on Zr, 9% on Cl"], "r²SCAN+rVV10 with spin–orbit coupling": ["0.18 (×2): filled"]}, "charge_correction_eV": 0.91, "nearest_atoms": ["Te 0.00 0.00 3.43", "N 1.03 -0.60 1.57", "Zr -2.35 1.36 1.32", "Zr -0.68 -1.86 1.36", "Zr 1.27 1.52 1.36", "N -2.38 -0.74 0.88", "N -0.55 2.43 0.88", "Cl 1.30 -3.05 3.22", "Cl 3.30 0.40 3.23", "Cl -2.33 3.42 3.12", "Cl -4.13 0.31 3.12", "Cl 1.28 3.52 3.12", "Cl -2.41 -2.87 3.12", "Zr 3.03 -1.75 1.50"], "next_states_found": [{"higher_by_eV": {"HSE06": 0.1}, "net_spin_μB": 2, "structure": "One Te lies 0.96 Å outwards from a site of Cl, with 3 Zr at 3.52 Å. From it, that site's other neighbours are 3 N at 3.78 Å."}]}, {"charge": 0, "method": "HSE06", "net_spin_μB": 1, "structure": "One Te lies 0.57 Å outwards and 0.15 Å sideways from a site of Cl, with 3 Zr at 3.09 (×2) and 3.28 Å. From it, that site's other neighbours are 3 N at 3.38 and 3.54 (×2) Å.", "largest_moments_μB": ["Te 0.75", "Zr 0.05"], "Bader_charges_e": ["Te -0.47"], "one_electron_levels_in_the_gap_eV": {"HSE06": ["0.16: up, filled, 49% on N, 30% on Te, 11% on Zr, 10% on Cl", "0.41: up, filled, 63% on Te, 14% on Cl, 12% on N, 11% on Zr", "0.31: down, filled, 42% on Te, 38% on N, 13% on Zr, 7% on Cl", "0.64: down, filled, 65% on Te, 13% on Cl, 12% on Zr, 10% on N", "1.97: down, empty, 67% on Te, 13% on Zr, 12% on Cl, 7% on N"], "r²SCAN+rVV10 with spin–orbit coupling": ["0.06: filled", "0.20: filled", "0.38: filled", "0.51: filled", "1.20: empty"]}, "nearest_atoms": ["Te 0.00 0.00 3.68", "Zr -0.14 -2.01 1.34", "Zr 1.67 1.14 1.34", "Zr -1.94 1.12 1.29", "N 1.66 -0.96 0.90", "N -1.93 -0.96 0.88", "N -0.13 2.16 0.87", "Cl 3.51 0.08 3.12", "Cl 1.69 -3.08 3.12", "Cl -3.72 0.08 3.11", "Cl -1.93 3.19 3.11", "Cl 1.70 3.26 3.10", "Cl -1.97 -3.10 3.10"], "next_states_found": [{"higher_by_eV": {"HSE06": 1.71}, "net_spin_μB": 1, "structure": "One Te lies 0.27 Å outwards and 0.65 Å sideways from a site of Cl, with 1 N at 2.21 Å and 3 Zr at 2.87 (×2) and 3.45 Å. From it, that site's other neighbours are 2 N at 3.56 Å. Of the host's atoms, these have drawn apart: N–Zr from 2.15 to 3.04 Å."}]}, {"charge": -1, "method": "HSE06", "net_spin_μB": 0, "structure": "One Te lies 0.38 Å outwards from a site of Cl, with 3 Zr at 2.95 Å. From it, that site's other neighbours are 3 N at 3.37 Å.", "Bader_charges_e": ["Te -0.94"], "one_electron_levels_in_the_gap_eV": {"HSE06": ["0.63: filled, 54% on Te, 23% on N, 18% on Zr, 5% on Cl", "1.08 (×2): filled, 61% on Te, 16% on Zr, 12% on N, 11% on Cl"], "r²SCAN+rVV10 with spin–orbit coupling": ["0.32 (×2): filled", "0.83 (×2): filled", "1.06 (×2): filled"]}, "charge_correction_eV": 0.9, "nearest_atoms": ["Te 0.00 0.00 3.51", "Zr 0.00 -2.05 1.39", "Zr -1.78 1.03 1.39", "Zr 1.78 1.03 1.39", "N 1.83 -1.06 0.88", "N 0.00 2.11 0.88", "N -1.83 -1.06 0.88", "Cl -1.84 3.19 3.12", "Cl 1.85 -3.19 3.12", "Cl 3.68 -0.01 3.12", "Cl 1.84 3.19 3.12", "Cl -1.85 -3.19 3.12", "Cl -3.69 -0.01 3.12"]}], "run_times": ["r²SCAN+rVV10 single point in our DFT code (72 atoms): 18 s on 4 vCPUs (AMD EPYC).", "r²SCAN+rVV10 rough relaxations of the search, up to eight in turn, in our DFT code, 18 runs (72 atoms): 44 to 1,468 s each on 4 vCPUs (AMD EPYC 9755).", "relaxations with a learned potential, and not DFT (72 atoms): 5 s on one shared H100.", "r²SCAN+rVV10 single point in our DFT code, 6 runs (162 atoms): 46 to 280 s each on 16 vCPUs (AMD EPYC, AMD EPYC 9755).", "r²SCAN+rVV10 relaxation in our DFT code, 7 runs (162 atoms): 174 to 383 s each on 16 vCPUs (AMD EPYC 9755, Intel Xeon Platinum 8488C).", "HSE06 single point in our DFT code (162 atoms): 19 s on one H200.", "HSE06 relaxation in our DFT code, 11 runs (162 atoms): 18 to 34 s each on one H100.", "HSE06 search for a lower electronic state in our DFT code, 4 runs (162 atoms): 57 to 82 s each on one H100.", "r²SCAN+rVV10 search for a lower electronic state in our DFT code, 5 runs (162 atoms): 460 to 1,001 s each on 16 vCPUs (AMD EPYC 9755).", "screened hybrid single point in our DFT code (162 atoms): 34 s on one H200.", "screened hybrid single point with a search for a lower electronic state in our DFT code, 4 runs (162 atoms): 55 to 156 s each on one H100.", "rev-vdW-DF2 single point in our DFT code (162 atoms): 36 s on 16 vCPUs (AMD EPYC).", "rev-vdW-DF2 relaxation with a search for a lower electronic state in our DFT code, 4 runs (162 atoms): 145 to 614 s each on 16 vCPUs (AMD EPYC 9755).", "r²SCAN+rVV10 spin–orbit single point in our DFT code (162 atoms): 17 s on one H200.", "r²SCAN+rVV10 spin–orbit single point with a search for a lower electronic state in our DFT code, 4 runs (162 atoms): 23 to 41 s each on one H100."]}